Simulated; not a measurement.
{"formula": "CsK2TcO4", "space_group": "I-42m", "property": "relaxed structure and formation energy", "method": {"name": "r²SCAN", "program": "dft", "known_error": "On oxides and halides in our tests, it missed measured formation enthalpies by 0.07 eV per atom and volumes by 1% on average. Its competing phases and elements may have used any of our builds. Put on one zero, their energies agreed within 0.13 meV per atom in nine of ten, but about one magnetic run in fifty ended in another state."}, "notes": ["The hull is built from a list of measured and predicted phases of these elements, in the same method. Most of those were relaxed by a learned potential and then loosely by DFT, which in a few left the potential's cell as it was.", "In our tests the cohesive energies of 22 transition metals missed by 0.4 eV per atom on average, and a compound carries its elements' errors in proportion.", "The density takes Tc's mass number as 98.", "The formation energy is relative to bcc Cs, bcc K, hcp Tc and O₂ molecules.", "Our list of phases has no other structure of this formula, so none was compared.", "Technetium has no stable isotope, so this crystal is radioactive.", "Its gap is called direct or indirect in the zone of the magnetic cell, which is twice as large as the crystal's primitive cell and folds its bands.", "r²SCAN can choose the wrong magnetic order, or give one to a crystal that really has none."], "caution": "Some of these results are doubtful; see the notes after them.", "structure": {"cell": {"a": 6.54, "c": 7.87}, "sites": [["Cs", "2a", 0, 0, 0], ["K", "4d", 0, 0.5, 0.25], ["Tc", "2b", 0, 0, 0.5], ["O", "8i", 0.1659, 0.1659, 0.3722]], "relaxed_in": "r²SCAN", "before_relaxation": {"source": "a calculated one from the Alexandria database", "space_group": "I-42m", "cell": {"a": 6.583, "c": 8.177}, "sites": [["Cs", "2a", 0, 0, 0], ["K", "4d", 0, 0.5, 0.25], ["Tc", "2b", 0, 0, 0.5], ["O", "8i", 0.1671, 0.1671, 0.3755]]}}, "values": {"formation_energy_eV_per_atom": -1.737, "energy_above_hull_meV_per_atom": 0, "cohesive_energy_eV_per_atom": 4.24, "band_gap_eV": 1.42, "gap_is_direct": true, "least_direct_gap_eV": 1.42, "density_g_per_cm3": 3.68, "volume_Å3_per_atom": 21.04, "magnetic_order": "antiferromagnetic", "kind_of_order_is_decided_in_this_method": true, "net_moment_μB_per_formula_unit": 0.0, "dimensions_of_bonding": 3, "is_polar": false, "nearest_neighbours_Å": {"Tc–O": 1.83, "K–O": 2.62, "Cs–O": 3.25}, "neighbours": {"Cs": "8 O (4 at 3.25 and 4 at 3.31 Å) [distorted CsO₈ triangular dodecahedron]", "K": "4 O at 2.62 Å [KO₄, with angles of 98 and 137°]", "Tc": "4 O at 1.83 Å [TcO₄ tetrahedron]", "O": "1 Tc at 1.83 Å, 2 K at 2.62 Å and 2 Cs at 3.25 and 3.31 Å"}, "shortest_distances_of_other_pairs_Å": {"Cs–K": 3.82, "K–Tc": 3.82, "Cs–Tc": 3.94, "K–K": 3.94}, "lowest_mixture_of_other_formulas": [{"formula": "CsK5Tc2O9", "space_group": "Pnma", "share_of_atoms": 0.304, "formation_energy_eV_per_atom": -1.806, "structure_is_by_analogy": true}, {"formula": "Cs3TcO4", "space_group": "Pnma", "share_of_atoms": 0.286, "formation_energy_eV_per_atom": -1.746, "structure_is_by_analogy": true}, {"formula": "K5Tc2O6", "space_group": "C2/c", "share_of_atoms": 0.232, "formation_energy_eV_per_atom": -1.645, "structure_is_by_analogy": true}, {"formula": "K4TcO5", "space_group": "I4", "share_of_atoms": 0.179, "formation_energy_eV_per_atom": -1.722, "structure_is_from": "Alexandria"}], "energy_above_that_mixture_meV_per_atom": -1}, "notes_on_the_results": {"notes": ["DFT reaches this structure both by itself and after a learned potential has taken the relaxation's first steps. No distortion of lower symmetry was looked for, except any that an order of spins or orbitals brings, so the crystal may be unstable against one.", "Without a U, the gap in r²SCAN of a compound with moments on an open d shell can be several times too narrow."]}, "run_times": {"relaxation_and_ground_state": ["The learned potential PET-MAD, first guess at the structure, which DFT may not use (8 atoms): 10 s on 4 vCPUs (Intel Xeon).", "r²SCAN single point, 10 runs: from 6 s (8 atoms, 45 k-points, light settings) to 22 s (16 atoms, 32 k-points, spin-polarised, light settings) on 4 vCPUs (Intel Xeon), summing to 2.4 min.", "r²SCAN single point (16 atoms, 108 k-points, spin-polarised): 16 s on 16 vCPUs (Intel Xeon).", "r²SCAN relaxation, 3 runs (8 atoms, spin-polarised): from 10 s (45 k-points, 5 steps) to 30 s (5×5×5 k-mesh, 7 steps) on 4 vCPUs (Intel Xeon), summing to 58 s.", "r²SCAN single point with band energies, 2 runs (16 atoms, 108 k-points, spin-polarised): 15 s (bands at 15 k-points) and 16 s (bands at 59 k-points) on 16 vCPUs.", "Together these used 26 vCPU-minutes."]}}